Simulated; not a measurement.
{"formula": "ZrTc2", "space_group": "P6_3/mmc", "property": "optical response and colour of a metal", "method": {"name": "r²SCAN", "program": "dft", "known_error": "In our tests on 21 metals, its reflectance near 633 nm missed the measured one by 4 percentage points in the median, but by 19 to 28 in copper, TiN and AuAl₂, and in an earlier test by 38 in VN."}, "notes": ["The spectrum is that of independent particles, without local fields or spin–orbit coupling. The free electrons' damping isn't calculated, but taken as 0.1 eV. The transitions between bands are smeared by 0.1 eV, and their lifetimes, which would smooth peaks and dips, are left out.", "A reflectance is a flat surface's at normal incidence, and the colour is that of its mirror reflection in daylight. They and ε are means over polarisations. The film is free-standing and has that mean ε, and the sunlight is AM1.5G. The sphere is far smaller than the wavelength, and a value for a range is a mean over photon energy.", "The lowest plasmon is taken as the first energy at which ε₁ rises through zero with an ε₂ under 2, or under 5 if that zero is sharp. The strongest peak of energy loss can lie far higher. Over 8 eV ε₁ often grazes zero, so the plasmon can be many eV wide, and another zero could have counted. Its energy hasn't been tested against measurement."], "values": {"unscreened_plasma_energy_of_free_electrons_eV": 3.89, "least_unscreened_plasma_energy_over_polarisations_eV": 3.77, "polarisation_of_plasmon_and_onset": "none, as they are those of the mean ε", "lowest_plasmon_eV": 10.49, "interband_onset_eV": null, "reflectance_percent": {"450 nm": 61, "550 nm": 62, "633 nm": 67, "650 nm": 68}, "permittivity_at_633_nm": {"ε1": -9.4, "ε2": 36}, "interband_ε2": {"0.5 eV": 83, "0.75 eV": 74, "1 eV": 62, "1.25 eV": 49, "1.5 eV": 48, "2 eV": 34, "3 eV": 24, "5 eV": 14}, "plasmonic_quality_−ε1/ε2_at_633_nm": 0.26, "colour_CIELAB": {"L*": 83, "a*": 3, "b*": 2, "C*": 3}, "sunlight_absorbed_by_an_opaque_piece_percent": 34, "daylight_through_a_10_nm_film_percent": 14, "width_of_hyperbolic_range_eV": 0.0, "absorption_of_a_small_sphere_in_water_um2_per_um3": {"400 to 700 nm": 9.5, "700 to 1350 nm": 2.7}, "mean_interband_ε2_from_800_to_2500_nm": 62}, "structure": {"cell": {"a": 5.2, "c": 8.713}, "sites": [["Zr", "4f", "1/3", "2/3", 0.0622], ["Tc", "2a", 0, 0, 0], ["Tc", "6h", 0.8283, 0.6566, 0.25]], "relaxed_in": "r²SCAN", "starting_structure": "a calculated one from the Materials Project"}, "ground_state": {"method": "r²SCAN", "program": "dft", "energy_above_hull_meV_per_atom": 0, "magnetic_order": "none"}, "notes_on_the_results": {"notes": ["The free electrons' plasma energy is 3.89 eV (3.8 across c and 4.1 along c). The mean ε₁ first rises through zero at 0.60 eV, but with an ε₂ of 88 that is too damped to count as a plasmon. The lowest zero that is sharp, or has little loss, is the plasmon at 10.49 eV.", "The mean ε₂ of the transitions between bands is already over 1 at 0.3 eV, the lowest energy that is looked at, so no onset is given. A clear window, in which it stays under 1 just above the plasmon, is looked for only where the plasmon lies under 5 eV.", "At 633 nm, depending on the polarisation, it reflects 69% across c and 63% along c, a contrast of 6 points.", "The absorption of a small sphere of it in water has no strong, clear peak between 0.5 and 5 eV, but rises to 37 μm² per μm³ by 5 eV. The sphere's plasmon needs ε₁ near −3.5 and a small ε₂.", "From 0.69 eV to 1.73 eV, ε₁ is negative for one polarisation and positive for another, and that is the widest of several such stretches. But to count as hyperbolic it has to be larger in size than ε₂ in both, and no such range is 0.05 eV wide. Within that stretch it comes nearest at 1.36 eV, where ε is 14 + 50i across c and −14 + 45i along c."]}, "run_times": {"this_property": ["r²SCAN single point with independent-particle optics (12 atoms, 405 k-points, 121 empty bands): 31 min on 4 vCPUs (AMD EPYC)."]}}